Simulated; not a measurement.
{"formula": "Ca2SeBr2", "space_group": "P-3m1", "property": "spin–orbit splittings at the band edges", "method": {"name": "r²SCAN with spin–orbit coupling", "program": "dft", "known_error": "In our tests on 11 semiconductors with no atom heavier than tellurium, r²SCAN's split-off energies were typically 5% under the measured ones (in Carrier and Wei, arXiv:cond-mat/0403409), while its gaps are usually too narrow, and its spin splittings have had only one test against measurement (Sakano et al., arXiv:1205.3005)."}, "notes": ["The bands, and so the gap, were made self-consistent with spin–orbit coupling, with no atom moved.", "The crystal has an inversion, which with time reversal keeps every level twofold, so no band's spins are split.", "The remaining notes are on the crystal's structure and ground state.", "The gap in r²SCAN+rVV10 is typically 20 to 30% too narrow, by our tests."], "structure": {"cell": {"a": 4.202, "c": 9.659}, "sites": [["Ca", "2d", "1/3", "2/3", 0.1768], ["Se", "1a", 0, 0, 0], ["Br", "2d", "1/3", "2/3", 0.6618]], "relaxed_in": "r²SCAN+rVV10", "starting_structure": "a calculated one from the Alexandria database"}, "values": {"r²SCAN_gap_without_the_coupling_eV": 3.66, "r²SCAN_gap_with_the_coupling_eV": 3.53, "valence_top_at": "Γ", "conduction_bottom_at": "M", "valence_split_off_energy_eV": 0.38, "valence_spin_splitting_meV": 0, "valence_spin_splitting_coefficient_α_eV_Å": 0, "conduction_spin_splitting_meV": 0, "conduction_spin_splitting_coefficient_α_eV_Å": 0}, "ground_state": {"method": "r²SCAN+rVV10", "program": "dft", "energy_above_hull_meV_per_atom": 2, "magnetic_order": "none"}, "notes_on_the_results": {"notes": ["Without the coupling, the valence edge at Γ has three levels within 121 meV. With it, the second pair of levels there lies 72 meV lower than the first, and the third 431 meV lower. That fits one threefold level which the crystal field has split, with a split-off energy of 381 meV, though the levels' orbitals weren't examined.", "Without the coupling, the conduction edge isn't a threefold level that lies clear of the other bands, so it gets no split-off energy.", "The remaining notes are on the crystal's structure and ground state.", "The crystal's relaxation began in space group C2/m with 5 atoms in the primitive cell, and ended within 0.03 Å of the higher symmetry of space group P-3m1."]}, "run_times": {"this_property": ["r²SCAN single point, 2 runs (5 atoms): 6 s (64 k-points) and 10 s (243 k-points) on 4 vCPUs (Intel Xeon).", "r²SCAN single point with band energies, 2 runs (5 atoms, 64 k-points): 4 s (bands at 17 k-points) and 16 s (bands at 128 k-points) on 4 vCPUs (Intel Xeon).", "r²SCAN+SOC single point with band energies (5 atoms, 64 k-points, with a search for the band edges over many further k-points): 8 s on 16 vCPUs (Intel Xeon).", "Together these used 4.5 vCPU-minutes."]}}